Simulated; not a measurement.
{"formula": "CaReN2", "space_group": "P4/mmm", "property": "electric field gradients and quadrupole couplings", "method": {"name": "r²SCAN", "program": "dft", "known_error": "In our tests on 74 crystals, 83 quadrupole couplings of various elements lay typically 10% from the measured ones, and within 25% four times in five, though small ones can be far off."}, "notes": ["The gradients are for atoms at rest. Vzz is the tensor's principal value of largest size. A coupling is the size of eQVzz/h, for the isotope's tabulated quadrupole moment Q (Stone, IAEA, INDC(NDS)-0833, 2021). The gradients are calculated with harder PAW data than usual, which can change the gradients at elements other than Re by about a tenth.", "Spin–orbit coupling is left out, which can move the gradients at and beside Re. In our tests it moved some heavy elements' by next to nothing, and Bi's in Bi₂Se₃ by over half."], "caution": "Some of these results are doubtful; see the notes after them.", "structure": {"cell": {"a": 3.907, "c": 3.243}, "sites": [["Ca", "1a", 0, 0, 0], ["Re", "1d", 0.5, 0.5, 0.5], ["N", "2e", 0, 0.5, 0.5]], "relaxed_in": "r²SCAN", "starting_structure": "a calculated one from the Alexandria database"}, "values": {"sites": {"Ca": {"Vzz_1e21_V_per_m2": 0.94, "asymmetry": 0.0, "isotope": "43Ca", "quadrupole_coupling_size_MHz": 0.925, "highest_NQR_line_MHz": 0.198}, "Re": {"Vzz_1e21_V_per_m2": 62.2, "asymmetry": 0.0, "Vzz_axis": "along c", "isotope": "187Re", "quadrupole_coupling_size_MHz": 2919, "highest_NQR_line_MHz": 876}, "N": {"Vzz_1e21_V_per_m2": 5.33, "asymmetry": 0.05, "isotope": "14N", "quadrupole_coupling_size_MHz": 2.64, "highest_NQR_line_MHz": 2.01}}}, "ground_state": {"method": "r²SCAN", "program": "dft", "energy_above_hull_meV_per_atom": 0, "magnetic_order": "none"}, "notes_on_the_results": {"notes": ["By Löwdin's projections, Re's d orbitals hold 5.38 electrons, and dxy + dx²−y² − (dxz + dyz)/2 − dz² is −0.57, with z along the axis of Vzz. These counts move charge from anions to cations, so they compare only between sites with like neighbours, and to about 0.03 electron. A positive imbalance makes Vzz more positive, but uneven p orbitals, which aren't counted, often outweigh it.", "At Ca and N, a coarser mesh of k-points may change the gradient by up to a quarter, or by 0.04 × 10²¹ V/m² where it is small."]}, "run_times": {"this_property": ["r²SCAN single point with electric field gradients (4 atoms, 19,200 k-points, 800 eV cutoff): 22 s on 16 vCPUs (Intel Xeon).", "r²SCAN single point with electric field gradients (4 atoms, 7,650 k-points, 800 eV cutoff): 71 s on 4 vCPUs (Intel Xeon).", "r²SCAN single point (4 atoms, 4,032 k-points): 14 s on 4 vCPUs (Intel Xeon).", "Together these used 12 vCPU-minutes."]}}